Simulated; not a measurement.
{"formula": "ScMgAg4", "space_group": "Cmmm", "property": "orbital make-up of the electronic states", "method": {"name": "r²SCAN, with Löwdin's projections of the states", "program": "our DFT code", "known_error": "In our tests on 61 crystals, our DFT code and VASP agreed within 0.05 eV on a centre and 1 point on a share nine times in ten, but another choice of orbitals often changes a share by 10 to 60% of itself, and typically moves a centre by 0.1 eV, or by 0.3 for an early metal's d and 0.7 for a metal's p."}, "notes": ["Our DFT code projects the states on free atoms' orbitals, made orthogonal by Löwdin's method, and our own script averages over energy, so counts and shares are approximate.", "A shell's centre is the mean energy of the middle 80% of its filled states, over all its element's atoms, and its marks are the means around their 10% and 90% points. Its count includes its share of the bonds, so a formally empty shell has one too.", "Energies are from the Fermi level, and states are counted down to −12 eV, or −17 for Sc 3d. A shell may have gaps between its marks, so its centre is a mean and needn't be a level. Weight in a distant band can pull a mark far out, and the centre too.", "Densities of states are of both spins, and are converged to about 5%, except beside narrow peaks and in dips. Those at the Fermi level are averaged over about 0.1 eV, so beside a steep edge they take in its tail.", "The d shell of Sc is wide enough to take in part of the neighbours' states, so its weight in the filled states and at the Fermi level can be too high."], "caution": "Some of these results are doubtful; see the notes after them.", "structure": {"cell": {"a": 4.918, "b": 9.015, "c": 4.915}, "sites": [["Sc", "2a", 0, 0, 0], ["Mg", "2c", 0.5, 0, 0.5], ["Ag", "4i", 0, 0.3349, 0], ["Ag", "4j", 0, 0.1681, 0.5]], "relaxed_in": "r²SCAN", "starting_structure": "a calculated one from the Alexandria database"}, "values": {"filled_shells": {"Sc 3d": {"electrons_per_atom": 2.0, "centre_eV": -1.83, "lower_mark_eV": -5.7, "upper_mark_eV": -0.2}, "Ag 4d": {"electrons_per_atom": 9.8, "centre_eV": -5.09, "lower_mark_eV": -6.0, "upper_mark_eV": -4.1}}, "states_at_the_fermi_level_per_eV_per_atom": 0.52, "mean_states_per_eV_per_atom_in_ranges_from_the_fermi_level": {"−1.5 to 0 eV": 0.38, "−0.3 to 0 eV": 0.5, "0 to 0.3 eV": 0.55, "0 to 1.5 eV": 0.32}, "shares_at_the_fermi_level_percent": {"Sc 3d": 43, "Ag 4d": 5, "the rest": 52}, "states_at_the_fermi_level_per_eV_per_atom_of_its_element": {"Sc 3d": 1.34, "Ag 4d": 0.037}}, "ground_state": {"method": "r²SCAN", "program": "our DFT code", "energy_above_hull_meV_per_atom": 26, "magnetic_order": "none"}, "notes_on_the_results": {"notes": ["Within 1.5 eV of the Fermi level the density of states, per eV and atom and averaged over about 0.1 eV, is highest (0.56) at +0.15 eV. It stays above half of that from −0.97 to +0.42 eV. Within 1.5 eV of the Fermi level it is lowest (0.15) at +0.80 eV.", "The rest of the states lies in shells that aren't named, such as most elements' outer s, or in no orbital, as between the atoms. At the Fermi level it is so large that the named shells are a poor description. Most metals' empty p shells aren't projected on, so their neighbours' counts and shares take in part of that weight."]}, "run_times": {"this_property": ["Our DFT code, r²SCAN single point with density of states (6 atoms, 448 k-points, 3,150-point k-mesh for the density of states): 17 s on 16 vCPUs (AMD EPYC)."]}}